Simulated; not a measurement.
{"formula": "TiW", "space_group": "Pmma", "property": "plasma frequency and Fermi velocity", "method": {"name": "r²SCAN", "program": "The DFT code and BoltzTraP2 26.3.1", "known_error": "In our tests on 28 metals, its plasma frequencies missed the measured ones by 13% in the median and were mostly too high, most of all in the magnets Fe and FeSn, at 1.7 and 2.6 times the measured."}, "notes": ["BoltzTraP2 interpolated the bands from 270 irreducible k-points. The sums over the Fermi surface are at 300 K, without spin–orbit coupling. The plasma frequency is Drude's, unscreened. All electrons are taken to have one mean free path λ, which isn't calculated. Correlations that make electrons heavier are left out.", "These are the figures of the magnetic order that is given, and can change much with that order.", "The remaining notes are on the crystal's structure and ground state.", "r²SCAN can give a metal moments that are too large, or that the real one lacks, and can choose the wrong order."], "caution": "The crystal's structure or ground state is in some doubt; see the notes after the results.", "values": {"plasma_frequency_eV": 4.3, "rms_fermi_velocity_1e5_m_per_s": 3.28, "resistivity_times_mean_free_path_1e-16_ohm_m2": 9.19, "lowest_plasma_frequency_eV": 1.61, "highest_plasma_frequency_eV": 5.15, "resistivity_times_mean_free_path_along_best_axis_1e-16_ohm_m2": 6.42, "resistivity_times_mean_free_path_along_worst_axis_1e-16_ohm_m2": 52.8}, "structure": {"cell": {"a": 4.521, "b": 4.494, "c": 9.597}, "sites": [["Ti", "2e", 0.25, 0, 0.0858], ["Ti", "2e", 0.25, 0, 0.4007], ["Ti", "2f", 0.25, 0.5, 0.5932], ["W", "2e", 0.25, 0, 0.7584], ["W", "2f", 0.25, 0.5, 0.2453], ["W", "2f", 0.25, 0.5, 0.9127]], "relaxed_in": "r²SCAN", "starting_structure": "a calculated one from the Open Quantum Materials Database"}, "ground_state": {"method": "r²SCAN", "program": "dft", "energy_above_hull_meV_per_atom": 69, "magnetic_order": "antiferromagnetic", "kind_of_order_is_decided_in_this_method": false}, "notes_on_the_results": {"notes": ["The plasma frequency is 5.15 eV along b, 5.14 along a and 1.61 along c, with a root mean square of 4.30. On their own k-mesh, these sums have 1.07 states per eV and atom at the Fermi level.", "The resistivity times λ is 6.42 × 10⁻¹⁶ Ω m² along a, 6.59 along b and 52.8 along c, with a harmonic mean of 9.19.", "The remaining notes are on the crystal's structure and ground state.", "Another structure of this formula, one from OQMD in space group Cmmm, lies 24 meV per atom below the crystal.", "The magnetic order is undecided, since the lowest states are too close to rank with confidence."]}, "run_times": {"this_property": ["r²SCAN single point with band energies, 7 runs (24 atoms, 252 k-points, spin-polarised): from 62 s (bands at 52 k-points) to 2.3 min (bands at 160 k-points) on 16 vCPUs (AMD EPYC), summing to 12 min.", "BoltzTraP2, band interpolation and Boltzmann transport, 3 runs (24 atoms, 52 bands): from 6 s (52 irreducible k-points) to 9 s (270 irreducible k-points) on 4 vCPUs (AMD EPYC), summing to 21 s.", "Together these used 3.2 vCPU-hours."]}}